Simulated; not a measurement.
{"formula": "K4Y3BiO8", "space_group": "R-3m", "property": "refractive index and optical absorption", "method": {"name": "r²SCAN with spin–orbit coupling, by independent particles, with the shift that would give HSE06's gap without the coupling, and without excitons, local fields or phonons", "program": "dft", "known_error": "In our tests it missed 15 measured gaps of compounds of Tl, Pb or Bi by 0.4 eV on average, mostly too low, and eight refractive indices were 4% too high."}, "notes": ["Each transition is smeared by 0.1 eV, which limits how well an onset is placed.", "The remaining notes are on the crystal's structure and ground state.", "With spin–orbit coupling a gap in r²SCAN is usually too narrow, so it needn't be nearer the real one than the gap without."], "values": {"refractive_index_at_long_wavelengths": 1.95, "electronic_permittivity": 3.79, "refractive_index_at_589_nm": 2.01, "refractive_index_at_589_nm_by_polarisation": {"across c": 2.04, "along c": 1.93}, "birefringence_at_long_wavelengths": 0.107, "birefringence_at_589_nm": 0.115, "abbe_number": 21, "onset_of_direct_absorption_at_1_per_μm_eV": 3.85, "onset_above_band_gap_eV": 0.28, "onset_of_direct_absorption_at_10_per_μm_eV": 3.85, "direct_absorption_at_589_nm_per_μm": 0, "efficiency_of_an_ideal_solar_cell_0.5_μm_thick_by_direct_absorption_percent": 0.2}, "structure": {"cell": {"a": 6.98, "c": 18.599}, "sites": [["K", "3a", 0, 0, 0], ["K", "9e", 0.5, 0, 0], ["Y", "9d", 0.5, 0, 0.5], ["Bi", "3b", 0, 0, 0.5], ["O", "6c", 0, 0, 0.2285], ["O", "18h", 0.1607, 0.8393, 0.1029]], "relaxed_in": "r²SCAN", "starting_structure": "a calculated one from the Alexandria database"}, "ground_state": {"method": "r²SCAN", "program": "dft", "energy_above_hull_meV_per_atom": 23, "magnetic_order": "none"}, "notes_on_the_results": {"notes": ["Every transition is moved up by 0.69 eV, which without the coupling would make the least direct gap 4.44 eV, as in HSE06. The coupling narrows r²SCAN's least direct gap by 0.59 eV, to 3.16 eV, which the shift makes 3.85 eV. It narrows r²SCAN's band gap by 0.39 eV, and the same change turns the 3.95 eV in HSE06 into 3.56 eV. The calculated cell is nearly 4 copies of a smaller one, whose bands it folds together, so the least direct gap here may be an indirect gap of that smaller cell.", "All polarisations reach 1 per μm together, at 3.85 eV.", "Up to 11 eV, the mean ε₂, smoothed by 0.1 eV, has peaks of 2.1 at 4.0 eV, 3.7 at 5.6 eV, 4.4 at 6.9 eV and 4.1 at 7.6 eV.", "Without the coupling, by the same functional and shift, absorption would reach 1 per μm at 4.44 eV, which is 0.49 eV above its band gap of 3.95 eV; the spread between polarisations would be 0.39 eV; the index at 589 nm would be 1.98; the Abbe number would be 26.9; a film's efficiency would be 0.0%.", "The remaining notes are on the crystal's structure and ground state.", "Without spin–orbit coupling, a wide gap in r²SCAN of an oxide of Bi is typically within about 10% of the measured edge of absorption."]}, "run_times": {"this_property": ["r²SCAN single point (16 atoms, 50 k-points): 13 s on 4 vCPUs (Intel Xeon).", "HSE06 single point with band energies (16 atoms, 25 k-points, bands at 5 k-points): 42 s on 16 vCPUs (Intel Xeon).", "r²SCAN+SOC single point with band energies (16 atoms, 50 k-points, with a search for the band edges over many further k-points): 14 s on 16 vCPUs (Intel Xeon).", "r²SCAN+SOC single point with independent-particle optics (16 atoms, 4×4×4 k-mesh, 16×16×16 k-mesh for the optics, 270 bands): 19 min on 16 vCPUs (Intel Xeon).", "r²SCAN single point with independent-particle optics (16 atoms, 4×4×4 k-mesh, 16×16×16 k-mesh for the optics, 135 bands): 2.9 min on 16 vCPUs (Intel Xeon).", "r²SCAN single point with independent-particle optics (16 atoms, 4×4×4 k-mesh, 135 bands, k·p interpolation between the k-points): 67 s on 4 vCPUs (Intel Xeon).", "Together these used 6.2 vCPU-hours."]}}